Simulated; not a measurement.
{"formula": "TiPtIn", "space_group": "P-62m", "property": "orbital make-up of the electronic states", "method": {"name": "r²SCAN, with Löwdin's projections of the states", "program": "our DFT code", "known_error": "In our tests on 61 crystals, our DFT code and VASP agreed within 0.05 eV on a centre and 1 point on a share nine times in ten, but another choice of orbitals often changes a share by 10 to 60% of itself, and typically moves a centre by 0.1 eV, or by 0.3 for an early metal's d and 0.7 for a metal's p."}, "notes": ["Our DFT code projects the states on free atoms' orbitals, made orthogonal by Löwdin's method, and our own script averages over energy, so counts and shares are approximate.", "A shell's centre is the mean energy of the middle 80% of its filled states, over all its element's atoms, and its marks are the means around their 10% and 90% points. Its count includes its share of the bonds, so a formally empty shell has one too.", "Energies are from the Fermi level, and states are counted down to −12 eV, or −17 for Ti 3d, In 5s and In 5p. A shell may have gaps between its marks, so its centre is a mean and needn't be a level. Weight in a distant band can pull a mark far out, and the centre too.", "Densities of states are of both spins, and are converged to about 5%, except beside narrow peaks and in dips. Those at the Fermi level are averaged over about 0.1 eV, so beside a steep edge they take in its tail.", "The rest of the states lies in shells that aren't named, such as most elements' outer s, or in no orbital, as between the atoms. Most metals' empty p shells aren't projected on, so their neighbours' counts and shares take in part of that weight.", "These states are calculated without spin–orbit coupling, which would split In 5p and Pt 5d.", "The remaining notes are on the crystal's structure and ground state.", "r²SCAN can give a metal moments that are too large, or that the real one lacks, and can choose the wrong order."], "structure": {"cell": {"a": 7.582, "c": 3.18}, "sites": [["Ti", "3f", 0.382, 0, 0], ["Pt", "1a", 0, 0, 0], ["Pt", "2d", "1/3", "2/3", 0.5], ["In", "3g", 0.7133, 0, 0.5]], "relaxed_in": "r²SCAN", "starting_structure": "a calculated one from the Alexandria database"}, "values": {"filled_shells": {"Ti 3d": {"electrons_per_atom": 2.8, "centre_eV": -1.92, "lower_mark_eV": -5.0, "upper_mark_eV": -0.4}, "Pt 5d": {"electrons_per_atom": 8.9, "centre_eV": -3.85, "lower_mark_eV": -5.2, "upper_mark_eV": -2.2}, "In 5s": {"electrons_per_atom": 1.1, "centre_eV": -6.65, "lower_mark_eV": -9.1, "upper_mark_eV": -2.3}, "In 5p": {"electrons_per_atom": 2.5, "centre_eV": -3.48, "lower_mark_eV": -7.1, "upper_mark_eV": -0.8}}, "states_at_the_fermi_level_per_eV_per_atom": 0.21, "mean_states_per_eV_per_atom_in_ranges_from_the_fermi_level": {"−1.5 to 0 eV": 0.67, "−0.3 to 0 eV": 0.34, "0 to 0.3 eV": 0.26, "0 to 1.5 eV": 1.13}, "shares_at_the_fermi_level_percent": {"Ti 3d": 58, "Pt 5d": 22, "In 5p": 9, "In 5s": 1, "the rest": 10}, "states_at_the_fermi_level_per_eV_per_atom_of_its_element": {"Ti 3d": 0.36, "Pt 5d": 0.14, "In 5s": 0.007, "In 5p": 0.054}}, "ground_state": {"method": "r²SCAN", "program": "our DFT code", "energy_above_hull_meV_per_atom": 57, "magnetic_order": "antiferromagnetic"}, "notes_on_the_results": {"notes": ["Within 1.5 eV of the Fermi level the density of states, per eV and atom and averaged over about 0.1 eV, is highest (1.86) at +1.00 eV. Within 1.5 eV of the Fermi level it is lowest (0.21) at the Fermi level."]}, "run_times": {"this_property": ["Our DFT code, r²SCAN single point with density of states (18 atoms, 165 k-points, 945-point k-mesh for the density of states, spin-polarised): 4.9 min on 16 vCPUs (Intel Xeon)."]}}